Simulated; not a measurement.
{"formula": "Mn3N2", "space_group": "I4/mmm", "property": "vacancy", "of": {"defect": "N vacancy", "charge": 0}, "method": {"name": "r²SCAN supercell, relaxed in a fixed cell", "program": "dft", "known_error": "In 25 pure metals the vacancy's energy was 0.3 eV from the measured one on average and up to 1.1 eV off; no alloy or metallic compound was checked, and of magnetic compounds only two oxides, whose O vacancies were 0.3 and 0.9 eV too high."}, "notes": ["It is in an antiferromagnetic supercell of 100 atoms that repeats every 9.4 Å.", "In the compound the chemical potential of N is at most its element's, and wherever it is lower, the vacancy costs less by as much.", "The remaining notes are on the crystal's structure and ground state.", "r²SCAN can give a metal moments that are too large, or that the real one lacks, and can choose the wrong order.", "r²SCAN's large moments on Mn made several metals' volumes over 5% too large in our tests."], "values": {"formation_energy_with_its_atom_put_in_its_element_eV": 1.62, "the_same_with_no_atom_moved_eV": 1.75, "element_as": "N₂ molecules", "change_of_net_moment_muB": 0.2}, "structure": {"cell": {"a": 2.962, "c": 12.055}, "sites": [["Mn", "2a", 0, 0, 0], ["Mn", "4e", 0, 0, 0.3335], ["N", "4e", 0, 0, 0.1603]], "relaxed_in": "r²SCAN", "starting_structure": "a calculated one from the Materials Project"}, "ground_state": {"method": "r²SCAN", "program": "dft", "energy_above_hull_meV_per_atom": 0, "magnetic_order": "antiferromagnetic"}, "notes_on_the_results": {"notes": ["Relaxing moves the nearest atoms: 6 Mn by between 0.04 Å inwards and 0.10 Å outwards.", "A learned potential (PET-OMat) gave DFT its first guess. It also pushed the atoms around this vacancy to look for other minima, and the lowest that it reached in that way led DFT to a higher form. Also relaxed: the same site from a pushed guess, 1.21 eV higher (its largest move is N's 1.71 Å and its shortest new contact is Mn–N at 1.85 Å). That comparison is only on the relaxation's coarser k-points."]}, "run_times": {"this_property": ["The learned potential PET-OMat, relaxations of a supercell with a vacancy (99 atoms, 1 defect position): 50 s on 16 vCPUs (AMD EPYC).", "r²SCAN relaxation in a fixed cell, 3 runs (18 k-points, spin-polarised): from 4.5 min (99 atoms, 5 steps) to 5.2 min (100 atoms, 4 steps) on 16 vCPUs (AMD EPYC), summing to 15 min.", "r²SCAN single point, 2 runs (spin-polarised): 95 s (10 atoms, 1,440 k-points) and 2.9 min (99 atoms, 18 k-points) on 16 vCPUs (AMD EPYC).", "r²SCAN single point (10 atoms, 180 k-points, spin-polarised): 18 s on 4 vCPUs (AMD EPYC).", "r²SCAN single point (99 atoms, 144 k-points, spin-polarised): 15 min on 32 vCPUs (Intel Xeon).", "Together these used 13 vCPU-hours.", "Its runs, timed or not, include those on the perfect crystal, but not any shared ones behind its element's energy."]}}